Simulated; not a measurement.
{"property": "capture of carriers at a defect's level", "host": "germanium", "formula": "Ge", "space_group": "Fd-3m", "defect": "In on a site of Ge next to In on a site of Ge", "symbol": "In_Ge–In_Ge", "level": "(0/-1)", "series": ["Capture at the levels of In_Ge–In_Ge in germanium", "Capture at the (0/-1) level of In_Ge in germanium, alone and with a neighbouring defect"], "method": "Every value is calculated by DFT, and not measured, in our plane-wave PAW DFT code. Each is under its method's name: the screened hybrid HSE06; DD-r²SCAN, which is r²SCAN with a share of 1/ε∞ = 0.065 of unscreened exact exchange; the middle-range hybrid HISS; or plain r²SCAN, whose gap is too narrow. The cell has 216 sites, on the measured lattice (at 298 K, doi:10.1107/S0021889875010965), with a shifted 2×2×2 k-mesh and smooth cutoffs centred on 360 eV (HSE06 and HISS) and 390 eV (DD-r²SCAN and r²SCAN). The defect's runs and the band edges take large frozen cores for Ge. Each charge's start came from a search of many sites, shapes and spins in r²SCAN and HSE06, on an earlier build. HSE06 relaxed those starts. To find two states that a downhill path joins, one charge's structure is then given the other charge and relaxed. Each method relaxed both states at those spins, and followed each along the line through the minima, with closed shells kept unpolarised. Lower electronic states were searched for at both minima's structures, and not at the other points. The points take a looser SCF tolerance than the default, which moved a test's energy by under 0.2 meV. Where the carrier leaves its orbital on the defect, the difference of the two curves is extended as a straight line. Levels have Kumagai and Oba's correction (Phys. Rev. B 89, 195205), and count from that method's own band edges. Cross-sections follow Alkauskas, Yan and Van de Walle (Phys. Rev. B 90, 075202), on each method's anharmonic curves. All take HSE06's electron–phonon coupling with the bands within 26 meV of the edge, uncorrected for the cell's charge, and a point charge's Sommerfeld factor at HSE06's harmonic mean mass. That analysis is by our own code. There is no spin–orbit coupling, dispersion term, vibrational entropy or narrowing of the gap by vibrations.", "lab_check": {"result": "This kind missed most of the marks that were set before it was compared with measurements. Only its levels passed. The figures are HSE06's, mostly for Si, Ge and GaN, and no gate oxide or silicon nitride was checked.", "levels": "Passed in HSE06 and DD-r²SCAN, and missed in the other two. 55 of 57 were found, and missed by 0.13 eV on average (10% of the gap), and by up to 0.67. DD-r²SCAN's missed by 0.13, HISS's by 0.18 and r²SCAN's by 0.28. Differences within a host missed by 0.14 eV, which is 90% of their mean size, though those over 0.2 eV had the right sign in 93% of pairs. The only three in oxides (Ga₂O₃ and ZnO) were all about 0.4 eV too shallow (34 to 71% of their depth). HSE06's gaps of GaN and AlN are 8% too narrow, and the other hybrids' 5 to 16% too wide. Oxides' gaps may be further off.", "relaxation_energies": "Missed. 20 were too large by 0.17 eV on average (53% of the measured mean), as an offset and not a factor, and the other hybrids' were larger still. In GaN about 0.07 eV of that comes from how the measured ones are defined. Changes within a host were good to 28%, and those over 0.1 eV had the right sign in 96% of pairs. Ten phonon energies were 37% too low, largely as they leave out the ions beyond the cell.", "light": "Missed. All 16 energies were too low, by 0.45 eV on average (17%; DD-r²SCAN's missed by 12% and HISS's by 11%) and by up to 1.3 in ZnO, though changes over 0.2 eV within a host all had the right sign. Ten widths in GaN were within 11% on average, but their order was unreliable.", "cross_sections": "Missed badly. 30 of 44 got a value. The 16 that release under three times their relaxation energy were off by a median factor of 10, and by up to 10⁵. The other 14 were off by a median factor of about 6,000, and by up to 10¹⁰ or more, nearly all too low, as were all 7 at attractive centres.", "barriers": "Missed. The cross-sections' own had a value for only 11, which missed by 0.02 eV on average, or as much as their size. Of the 16 classical barriers on the curves, 8 were under 0.1 eV, and the rest were 0.12 to 2.3 eV. So a high barrier or a small cross-section here doesn't show that the real capture is slow."}, "known_error": "A random sample, of 69 levels of 25 defects, was repeated in HSE06 in a cell about twice as large, at one k-point. In gaps over 2 eV the levels moved by 0.3% of the gap on average, the relaxation energies by 1.5% of their mean and the barriers by 5% of theirs. In narrower gaps those were 1.3%, 7% and 27%, the last mostly in a few cases. Cross-sections typically moved under twofold, but at worst by over 10⁵ (in Ge). By the later, fuller set of those repeats, about one in nine distances between the minima, and one in seven Huang–Rhys factors, moved by 10% or more. Searching 26 crossings in all coordinates changed their barriers by about 20% of their mean, and lowered 5 by over 0.1 eV. In a small cell, VASP's HSE06 repeated 172 sums of the two relaxation energies to 0.3% of their mean in the wider gaps, and to 0.5% in the narrower. In one more it ended in another electronic state, and was 55% higher. A barrier that rests on an extended curve is rough. Searching 61 defects again, with three times the random moves, found a lower state at 7 of their 183 stable charges (4%).", "definitions": "Q is the mass-weighted distance along the straight line from the higher charge's minimum (x = 0) to the lower's (x = 1). A charge's relaxation energy is its energy at the other's structure above its own minimum. Its phonon energy is from the cell's curvature along Q about that minimum, and its Huang–Rhys factor counts the phonons in its relaxation. A barrier on the curves is the least classical energy at which the two states meet, with the carrier at its band's edge. Tunnelling or a crossing off the line can make a real activation energy far lower, and a repulsive centre's field adds to it. Marcus's is (released − λ)²/4λ, for the mean relaxation energy λ, where the two are within twofold. A capture is inverted if it releases more than the final charge's relaxation energy. Light's energies are vertical ones, between the level and that band's edge. They're given where they lie in the gap and both charges keep the carrier on the defect, and don't show that it glows. A width is at half height, for a Gaussian. It takes one vibration along the line for all those in the cell, and so is narrower than they would give wherever soft and stiff ones both take part. A cross-section is for direct capture by many phonons alone, into one final structure, and is the coefficient over √(3kT/m), with the density-of-states mass. It leaves out capture through excited or hydrogen-like states, other vibrations, Auger capture and light, so a real one can be far larger. The carrier is taken to be in its band, though many oxides trap holes by themselves. A host's atom between the sites, with an empty site beside it, has sometimes just swung aside by about 1 Å, with its bonds whole. A small v is a vacancy.", "notes_with_values_in_HSE06_unless_they_name_another_method": ["Some of these results are doubtful; see the notes after them."], "band_gap_eV": {"HSE06": 0.79, "DD-r²SCAN": 0.7, "HISS": 1.06, "r²SCAN": 0.45}, "level_above_valence_band_eV": {"HSE06": 0.29, "DD-r²SCAN": 0.22, "HISS": 0.38, "r²SCAN": 0.14}, "distance_between_the_minima_u½Å": {"HSE06": 2.32, "DD-r²SCAN": 2.02, "HISS": 2.52, "r²SCAN": 1.82}, "longest_move_of_an_atom_Å": {"HSE06": 0.11, "DD-r²SCAN": 0.09, "HISS": 0.13, "r²SCAN": 0.07}, "states": [{"charge": 0, "net_spin_μB": 0, "structure_in_HSE06": "One In lies on a 4-fold site of Ge, with 3 Ge at 2.54 Å and 1 In at 3.00 Å. One In lies on a 4-fold site of Ge, with 3 Ge at 2.54 Å and 1 In at 3.00 Å. Those two atoms are 3.00 Å apart.", "relaxation_energy_eV": {"HSE06": 0.12, "DD-r²SCAN": 0.09, "HISS": 0.16, "r²SCAN": 0.04}, "phonon_energy_meV": {"HSE06": 13, "DD-r²SCAN": 14, "HISS": 14, "r²SCAN": 13}, "Huang_Rhys_factor": {"HSE06": 9.2, "DD-r²SCAN": 6.9, "HISS": 11.0, "r²SCAN": 2.9}}, {"charge": -1, "net_spin_μB": 1, "structure_in_HSE06": "One In lies on a 4-fold site of Ge, with 3 Ge at 2.54 Å and 1 In at 2.79 Å. One In lies on a 4-fold site of Ge, with 3 Ge at 2.54 Å and 1 In at 2.79 Å. Those two atoms are 2.79 Å apart.", "relaxation_energy_eV": {"HSE06": 0.16, "DD-r²SCAN": 0.12, "HISS": 0.21, "r²SCAN": 0.1}, "phonon_energy_meV": {"HSE06": 17, "DD-r²SCAN": 17, "HISS": 18, "r²SCAN": 17}, "Huang_Rhys_factor": {"HSE06": 9.6, "DD-r²SCAN": 7.4, "HISS": 12.0, "r²SCAN": 5.8}}], "electron_capture": {"reaction": "In_Ge–In_Ge(0) + e⁻ → In_Ge–In_Ge(-1)", "centre": "neutral", "energy_released_eV": {"HSE06": 0.5, "DD-r²SCAN": 0.48, "HISS": 0.68, "r²SCAN": 0.31}, "barrier_rests_on_an_extended_curve_in": "HSE06, DD-r²SCAN and HISS", "barrier_on_the_curves_eV": {"HSE06": 0.14, "DD-r²SCAN": 0.18, "HISS": 0.22, "r²SCAN": 0.08}, "Marcus's_barrier_eV": {"HSE06": 0.22, "DD-r²SCAN": 0.32, "HISS": 0.33}, "emitted_light_eV": {"HSE06": 0.34, "DD-r²SCAN": 0.36, "HISS": 0.47, "r²SCAN": 0.21}, "its_width_at_0_K_eV": {"HSE06": 0.12, "DD-r²SCAN": 0.11, "HISS": 0.14, "r²SCAN": 0.1}, "absorbed_light_that_frees_the_carrier_eV": {"HSE06": 0.62, "DD-r²SCAN": 0.57, "HISS": 0.84, "r²SCAN": 0.35}, "doubts_on_the_cross_section": "In HSE06 the capture releases over three times its relaxation energy, where one vibration gives far too little, and other routes usually take over.", "direct_multiphonon_cross_section_at_300_K_cm²": {"HSE06": 1.9e-17, "DD-r²SCAN": 5.6e-18, "HISS": 1.3e-18, "r²SCAN": 1.1e-16}, "its_range_among_the_hybrids_in_decades": 1.2, "in_HSE06": {"coupling_eV_per_u½Å": 0.0044, "coupling_taken_at": "In_Ge–In_Ge(-1)", "Sommerfeld_factor_at_300_K": 1.0, "coefficient_at_300_K_cm³_per_s": 4.8e-10, "cross_section_cm²": {"150 K": 8.1e-19, "450 K": 6.5e-17}, "its_activation_energy_near_300_K_eV": 0.1}}, "hole_capture": {"reaction": "In_Ge–In_Ge(-1) + h⁺ → In_Ge–In_Ge(0)", "centre": "attractive", "energy_released_eV": {"HSE06": 0.29, "DD-r²SCAN": 0.22, "HISS": 0.38, "r²SCAN": 0.14}, "barrier_rests_on_an_extended_curve_in": "HSE06, DD-r²SCAN, HISS and r²SCAN", "barrier_on_the_curves_eV": {"HSE06": "0.1 to 2.3, by where the extension begins", "DD-r²SCAN": "0.1 to over 2.5, by where the extension begins", "HISS": "0.1 to 0.9, by where the extension begins", "r²SCAN": 0.34}, "Marcus's_barrier_eV": {"HSE06": 0.04, "DD-r²SCAN": 0.03, "HISS": 0.05}, "emitted_light_eV": {"HSE06": 0.17, "DD-r²SCAN": 0.13, "HISS": 0.22, "r²SCAN": 0.1}, "its_width_at_0_K_eV": {"HSE06": 0.09, "DD-r²SCAN": 0.08, "HISS": 0.1, "r²SCAN": 0.03}, "absorbed_light_that_frees_the_carrier_eV": {"HSE06": 0.45, "DD-r²SCAN": 0.35, "HISS": 0.59, "r²SCAN": 0.24}, "doubts_on_the_cross_section": "An attractive centre often captures much faster through its hydrogen-like states.", "direct_multiphonon_cross_section_at_300_K_cm²": {"r²SCAN": 3e-16}, "in_HSE06": {"coupling_eV_per_u½Å": 0.025, "coupling_taken_at": "In_Ge–In_Ge(0)", "Sommerfeld_factor_at_300_K": 3.2}}, "agreement_between_methods": {"the_level_lies": {"in the gap's lower half": "HSE06, DD-r²SCAN, HISS and r²SCAN"}, "the_electron's_capture_is": {"inverted": "HSE06, DD-r²SCAN, HISS and r²SCAN"}, "the_hole's_capture_is": {"inverted": "HSE06, DD-r²SCAN, HISS and r²SCAN"}, "range_of_λ_among_the_hybrids_as_percent_of_its_mean": 52}, "atoms_in_HSE06": {"orbital_that_takes_the_carrier": "By Löwdin's projections at x = 0.5 and one k-point, which can make like atoms differ, it has 20% on In1 (mostly p) and 20% on In2 (mostly p), and 14% on the half of the atoms that is furthest from the defect.", "bonds_and_near_distances_that_change_most_Å_from_0_to_-1": ["In1–In2 3.004 → 2.788", "Ge3–Ge7 2.468 → 2.442", "Ge1–Ge10 2.468 → 2.441", "Ge2–Ge9 2.468 → 2.442", "Ge6–Ge11 2.468 → 2.442", "Ge4–Ge8 2.468 → 2.442"], "columns": "atom | place at x = 0, in Å from the defect's middle | move to x = 1, in Å | moments at x = 0 and 1, in μB", "nearest_atoms": ["In1 | 0.87 0.87 0.87 | -0.06 -0.06 -0.06 | 0.00 0.21", "In2 | -0.87 -0.87 -0.87 | 0.06 0.06 0.06 | 0.00 0.21", "Ge1 | 0.87 -2.18 -2.18 | -0.05 -0.01 -0.01 | 0.00 0.03", "Ge2 | -2.18 0.87 -2.18 | -0.01 -0.05 -0.01 | 0.00 0.03", "Ge3 | -2.18 -2.18 0.87 | -0.01 -0.01 -0.05 | 0.00 0.03", "Ge4 | 2.18 -0.87 2.18 | 0.01 0.05 0.01 | 0.00 0.03", "Ge5 | -0.87 2.18 2.18 | 0.05 0.01 0.01 | 0.00 0.03", "Ge6 | 2.18 2.18 -0.87 | 0.01 0.01 0.05 | 0.00 0.03", "Ge7 | -3.54 -3.54 -0.67 | -0.01 -0.01 0.00 | 0.00 0.03", "Ge8 | 3.54 0.67 3.54 | 0.01 0.00 0.01 | 0.00 0.03", "Ge9 | -3.54 -0.67 -3.54 | -0.01 0.00 -0.01 | 0.00 0.03", "Ge10 | -0.67 -3.54 -3.54 | 0.00 -0.01 -0.01 | 0.00 0.03", "Ge11 | 3.54 3.54 0.67 | 0.01 0.01 0.00 | 0.00 0.03"]}, "curves_in_HSE06": {"columns": "x | Q in u½Å | the cell's energy in eV above its own minimum, of In_Ge–In_Ge(0) | of In_Ge–In_Ge(-1). Brackets mark a point that the curve leaves out, as one charge's electrons are changing their state there or before it, and a dash one that wasn't obtained.", "points": ["-4.79 | -11.11 | 2.600 | –", "-3.53 | -8.19 | 1.404 | –", "-2.31 | -5.36 | 0.600 | (1.217)", "-1.10 | -2.55 | 0.135 | 0.623", "0.00 | 0.00 | 0.000 | 0.160", "0.25 | 0.58 | 0.008 | 0.093", "0.50 | 1.16 | 0.030 | 0.043", "0.75 | 1.74 | 0.068 | 0.011", "1.00 | 2.32 | 0.123 | 0.000", "1.90 | 4.41 | (0.408) | 0.168", "2.66 | 6.17 | (0.888) | 0.614", "3.43 | 7.95 | (1.744) | 1.486", "4.03 | 9.34 | – | 2.740"]}, "host_crystal": {"primitive_cell_Å": ["0.0000 2.8289 -2.8289", "-2.8285 -2.8288 0.0000", "0.0000 2.8289 2.8289"], "supercell_matrix": [[3, 6, 3], [3, 0, 3], [3, 0, -3]], "nearest_image_Å": 17, "means_over_directions_in_HSE06": {"optical_permittivity": 15.36, "static_permittivity": 15.4}, "masses_of_one_band_and_valley_in_HSE06": {"electron": {"density_of_states": 0.21, "harmonic_mean": 0.12}, "hole": {"density_of_states": 0.39, "harmonic_mean": 0.077}}}, "notes_on_the_results": {"notes_with_values_in_HSE06_unless_they_name_another_method": ["In the search for starts this pair at -1 lay above its separated parts at every Fermi level, so there it isn't bound, and would last only while they can't move.", "In HSE06, DD-r²SCAN and HISS the range of the hole's barrier includes an extension from a point at which two orbitals seem to mix, which tends to be too high."]}, "run_times": ["HSE06 relaxation and search for lower electronic states in our DFT code, 3 runs (216 atoms): 31 to 43 s each on one H100.", "HSE06 in our DFT code: both charges' relaxations, the points of both curves, and the searches for lower electronic states (216 atoms): 348 s on one H100.", "HSE06 relaxation of the perfect supercell, and band edges in the primitive cell, in our DFT code (216 atoms): 15 s on one H100.", "HSE06 electron–phonon couplings with the band edges in our DFT code (216 atoms): 259 s on one H100.", "DD-r²SCAN in our DFT code: both charges' relaxations, the points of both curves, and the searches for lower electronic states (216 atoms): 571 s on one H100.", "DD-r²SCAN relaxation of the perfect supercell, and band edges in the primitive cell, in our DFT code (216 atoms): 21 s on one H200.", "HISS in our DFT code: both charges' relaxations, the points of both curves, and the searches for lower electronic states (216 atoms): 412 s on one H100.", "HISS relaxation of the perfect supercell, and band edges in the primitive cell, in our DFT code (216 atoms): 36 s on one H200.", "r²SCAN in our DFT code: both charges' relaxations, the points of both curves, and the searches for lower electronic states (216 atoms): 3,408 s on 32 vCPUs (AMD EPYC 9755).", "r²SCAN relaxation of the perfect supercell, and band edges in the primitive cell, in our DFT code (216 atoms): 46 s on 32 vCPUs (AMD EPYC)."]}